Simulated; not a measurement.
{"formula": "In2BP3O12", "space_group": "P6_3/m", "property": "band gap", "method": {"name": "HSE06, without phonons or spin–orbit coupling, but for the values that name the coupling", "program": "dft"}, "values": {"band_gap_eV": 6.06, "gap_type": "direct", "valence_top_at": "Γ", "conduction_bottom_at": "Γ", "least_direct_gap_eV": 6.06, "band_gap_with_spin_orbit_eV": 6.06}, "structure": {"cell": {"a": 8.205, "c": 7.8}, "sites": [["In", "4f", "1/3", "2/3", 0.0447], ["B", "2a", 0, 0, 0.25], ["P", "6h", 0.3501, 0.0417, 0.25], ["O", "6h", 0.0612, 0.1878, 0.25], ["O", "6h", 0.1244, 0.5131, 0.25], ["O", "12i", 0.1542, 0.735, 0.5866]], "relaxed_in": "r²SCAN", "starting_structure": "a measured one from the Crystallography Open Database"}, "ground_state": {"method": "r²SCAN", "program": "dft", "energy_above_hull_meV_per_atom": 11, "band_gap_eV": 4.86, "magnetic_order": "none"}, "notes_on_the_results": {"notes": ["Spin–orbit coupling doesn't change the gap in r²SCAN on this structure, and so is taken not to change HSE06's."], "on_the_method": {"known_error": "In our tests on 19 crystals other than halides to which it gave over 6 eV, HSE06 missed the measured gap, mostly an edge of absorption, by 0.65 eV on average, and was usually too narrow."}}, "run_times": {"this_property": ["HSE06 single point (36 atoms, 3×3×3 k-mesh): 31 s on 16 vCPUs (AMD EPYC).", "r²SCAN+SOC single point with band energies (36 atoms, 3×3×3 k-mesh, with a search for the band edges over many further k-points): 19 s on 16 vCPUs (AMD EPYC).", "Together these used 13 vCPU-minutes.", "Of these, the runs added for a study of the band edges with spin–orbit coupling (methods run: r²SCAN+SOC) used 5.1 vCPU-minutes.", "A calculation may also rest on runs that weren't added for it."]}}